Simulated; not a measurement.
{"formula": "K4ScPu3S8", "space_group": "R-3m", "property": "band gap", "method": {"name": "HSE06, without phonons or spin–orbit coupling", "program": "dft", "known_error": "We have no test on such magnets, and in our tests on four magnetic dioxides of actinides HSE06 missed the measured gap by 0.3 eV on average."}, "notes": ["Whether the gap is direct is left open, since the calculated cell is nearly 4 copies of a smaller one, whose bands it folds together.", "Spin–orbit coupling, which is left out, splits a partly filled f shell, and may change this gap markedly.", "The remaining notes are on the crystal's structure and ground state.", "A partly filled 5f shell has several states in r²SCAN, and a calculation can end in one that is up to 0.1 eV per atom above the lowest, with another gap and another ranking of the magnetic orders.", "r²SCAN puts the filled 5f levels of plutonium too high and the empty ones too low, so the real gap may be much wider than r²SCAN's.", "r²SCAN+rVV10 can choose the wrong magnetic order, or give one to a crystal that really has none."], "caution": "The crystal's structure or ground state is in some doubt; see the notes after the results.", "structure": {"cell": {"a": 8.109, "c": 21.7}, "sites": [["K", "3a", 0, 0, 0], ["K", "9e", 0.5, 0, 0], ["Sc", "3b", 0, 0, 0.5], ["Pu", "9d", 0.5, 0, 0.5], ["S", "6c", 0, 0, 0.2365], ["S", "18h", 0.1588, 0.8412, 0.5668]], "relaxed_in": "r²SCAN+rVV10", "starting_structure": "a calculated one from the Alexandria database"}, "values": {"band_gap_eV": 2.14, "gap_type": null, "least_direct_gap_eV": null, "band_gap_with_spin_orbit_eV": null}, "ground_state": {"method": "r²SCAN+rVV10", "program": "dft", "energy_above_hull_meV_per_atom": 8, "band_gap_eV": 0.7, "band_gap_with_spin_orbit_eV": 0.59, "magnetic_order": "ferromagnetic", "kind_of_order_is_decided_in_this_method": false}, "notes_on_the_results": {"notes": ["HSE06 with spin–orbit coupling isn't set up here for magnets. The change that the coupling makes in r²SCAN+rVV10 would leave a gap of 2.04 eV, but what it does to this partly filled shell there needn't hold in HSE06.", "The remaining notes are on the crystal's structure and ground state.", "The ground state's moments on plutonium are the spins alone, without the orbital moments that spin–orbit coupling brings. The real moments on plutonium, and their order, may be quite different, or they may vanish.", "The magnetic order is undecided, since the lowest states are too close to rank with confidence."]}, "run_times": {"this_property": ["HSE06 single point with band energies, 2 runs (16 atoms, 16 k-points, bands at 3 k-points, spin-polarised): 5.5 to 5.7 min each on 16 vCPUs (Intel Xeon).", "PBEsol+U single point, 2 runs (16 atoms, 9 k-points, spin-polarised): 17 to 52 s each on 4 vCPUs (Intel Xeon).", "PBEsol+U search for the lowest filling of the orbitals (16 atoms, 9 k-points, spin-polarised, light settings): 2.6 min on 4 vCPUs (Intel Xeon).", "Together these used 3.2 vCPU-hours."]}}